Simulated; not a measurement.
{"formula": "KCuInCl5", "space_group": "C2/c", "property": "Bader charges", "method": {"name": "r²SCAN+rVV10, with Bader's analysis of the density", "program": "our DFT code", "known_error": "In our tests on over 100 crystals, our DFT code's and VASP's mean charges of an element differed by 0.01 e in the median, and by about 0.3 e at most, in perchlorates, where our DFT code's match a calculation with all the electrons."}, "notes": ["A Bader charge is not an oxidation state: in a salt it's usually smaller, and in an alloy it also counts how the atoms share the space.", "Our own script averages the atoms' charges, and gives any maximum of the density on a bond between two like atoms of a non-metal or metalloid to those atoms.", "The remaining notes are on the crystal's structure and ground state.", "r²SCAN binds monovalent Cu in halides too weakly against divalent Cu and the metal, by 0.3 to 0.5 eV for each Cu atom in our tests against measurement. So it makes the real CuCl, CuBr and CuI unstable, and halides with less Cu too stable.", "r²SCAN+rVV10 puts Cu's and Ag's filled d levels too high, so such a compound's gap is typically 1 to 2 eV too narrow, and can close."], "structure": {"cell": {"a": 8.314, "b": 11.27, "c": 9.434, "beta": 111.74}, "sites": [["K", "4e", 0, 0.3567, 0.25], ["Cu", "4e", 0, 0.691, 0.25], ["In", "4a", 0, 0, 0], ["Cl", "4e", 0, 0.0839, 0.25], ["Cl", "8f", 0.1143, 0.2023, 0.6057], ["Cl", "8f", 0.1921, 0.4274, 0.9413]], "relaxed_in": "r²SCAN+rVV10", "starting_structure": "a calculated one from the Alexandria database"}, "values": {"mean_charges_e": {"K": 0.87, "Cu": 0.7, "In": 1.71, "Cl": -0.66}, "mean_basin_volumes_Å3": {"K": 21.6, "Cu": 14.9, "In": 14.0, "Cl": 30.9}}, "ground_state": {"method": "r²SCAN+rVV10", "program": "our DFT code", "energy_above_hull_meV_per_atom": 24, "magnetic_order": "none"}, "run_times": {"this_property": ["Our DFT code, r²SCAN+rVV10 single point with Bader charges (16 atoms, 96 k-points): 11 s on 16 vCPUs (AMD EPYC)."]}}